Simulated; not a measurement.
{"series": "Responses to fields and strains: Al0.75Sc0.25N with n Ga on cation sites, in a cell of 48 formula units, as a film at +3% strain", "what_changes": "the number n", "about": "These values are gathered from the members' own records, and the series may have further members that aren't given here. A pair of members is compared in the methods that have both. The methods disagree on it if two put it in opposite orders, each by more than any stated margin, and it's otherwise too close to tell if one is within that margin. Signs are counted likewise. A percentage is null where the mean size is within the margin. Agreement between methods doesn't show that they're right.", "quantities": [{"quantity": "the wurtzite phase's static permittivity along c", "methods_and_checks": ["DFT, for one domain at 0 K, from structures that the learned potential PET-MAD proposed. Each functional has its own relaxations. Against measurements, the static permittivity of stress-free cells in r²SCAN+rVV10 had errors of −35 to +15% (9 values) in AlN and its alloys."], "members": [{"member": "n = 0 (Al36Sc12N48)", "r²SCAN+rVV10": 14.26, "r²SCAN": 14.21, "PBEsol": 15.72, "LDA": 15.54}, {"member": "n = 4 (Al32Sc12Ga4N48)", "r²SCAN+rVV10": 14.16, "r²SCAN": 14.12, "PBEsol": 15.47, "LDA": 15.24}, {"member": "n = 8 (Al28Sc12Ga8N48)", "r²SCAN+rVV10": 14.06, "r²SCAN": 14.03, "PBEsol": 15.25, "LDA": 15.0}], "agreement": {"margin": 0.05, "all methods": {"on_each_member's_sign": {"agree": 3, "disagree": 0}, "on_each_pair's_order": {"agree": 3, "disagree": 0}}, "r²SCAN against r²SCAN+rVV10": {"on_each_member's_sign": {"agree": 3, "disagree": 0}, "on_each_pair's_order": {"agree": 3, "disagree": 0}, "mean_difference": -0.04, "mean_absolute_difference_as_percent_of_the_mean_size": 0.3, "mean_absolute_difference_in_changes_between_members_as_percent_of_their_mean_size": 10.0}, "PBEsol against r²SCAN+rVV10": {"on_each_member's_sign": {"agree": 3, "disagree": 0}, "on_each_pair's_order": {"agree": 3, "disagree": 0}, "mean_difference": 1.32, "mean_absolute_difference_as_percent_of_the_mean_size": 9.3, "mean_absolute_difference_in_changes_between_members_as_percent_of_their_mean_size": 135.0}, "LDA against r²SCAN+rVV10": {"on_each_member's_sign": {"agree": 3, "disagree": 0}, "on_each_pair's_order": {"agree": 3, "disagree": 0}, "mean_difference": 1.1, "mean_absolute_difference_as_percent_of_the_mean_size": 7.8, "mean_absolute_difference_in_changes_between_members_as_percent_of_their_mean_size": 170.0}}}, {"quantity": "the wurtzite phase's e33, in C/m²", "methods_and_checks": ["DFT, for one domain at 0 K, from structures that the learned potential PET-MAD proposed. Each functional has its own relaxations. Against measurements, the constants e of stress-free cells in r²SCAN+rVV10 had errors of −13 to +24% (14 values) in AlN and its alloys."], "members": [{"member": "n = 0 (Al36Sc12N48)", "r²SCAN+rVV10": 3.21, "r²SCAN": 3.11, "PBEsol": 3.52, "LDA": 3.68}, {"member": "n = 4 (Al32Sc12Ga4N48)", "r²SCAN+rVV10": 3.05, "r²SCAN": 2.95, "PBEsol": 3.29, "LDA": 3.43}, {"member": "n = 8 (Al28Sc12Ga8N48)", "r²SCAN+rVV10": 2.89, "r²SCAN": 2.8, "PBEsol": 3.09, "LDA": 3.23}], "agreement": {"margin": 0.015, "all methods": {"on_each_member's_sign": {"agree": 3, "disagree": 0}, "on_each_pair's_order": {"agree": 3, "disagree": 0}}, "r²SCAN against r²SCAN+rVV10": {"on_each_member's_sign": {"agree": 3, "disagree": 0}, "on_each_pair's_order": {"agree": 3, "disagree": 0}, "mean_difference": -0.0967, "mean_absolute_difference_as_percent_of_the_mean_size": 3.2, "mean_absolute_difference_in_changes_between_members_as_percent_of_their_mean_size": 3.1}, "PBEsol against r²SCAN+rVV10": {"on_each_member's_sign": {"agree": 3, "disagree": 0}, "on_each_pair's_order": {"agree": 3, "disagree": 0}, "mean_difference": 0.25, "mean_absolute_difference_as_percent_of_the_mean_size": 8.2, "mean_absolute_difference_in_changes_between_members_as_percent_of_their_mean_size": 34.4}, "LDA against r²SCAN+rVV10": {"on_each_member's_sign": {"agree": 3, "disagree": 0}, "on_each_pair's_order": {"agree": 3, "disagree": 0}, "mean_difference": 0.397, "mean_absolute_difference_as_percent_of_the_mean_size": 13.0, "mean_absolute_difference_in_changes_between_members_as_percent_of_their_mean_size": 40.6}}}, {"quantity": "the wurtzite phase's d33 with its plane clamped, in pm/V", "methods_and_checks": ["DFT, for one domain at 0 K, from structures that the learned potential PET-MAD proposed. Each functional has its own relaxations. Against measurements, the constants d of stress-free cells in r²SCAN+rVV10 had errors of −22 to +28% (9 values) in AlN and its alloys."], "members": [{"member": "n = 0 (Al36Sc12N48)", "r²SCAN+rVV10": 18.36, "r²SCAN": 17.44, "PBEsol": 24.11, "LDA": 24.9}, {"member": "n = 4 (Al32Sc12Ga4N48)", "r²SCAN+rVV10": 16.51, "r²SCAN": 15.7, "PBEsol": 20.72, "LDA": 21.03}, {"member": "n = 8 (Al28Sc12Ga8N48)", "r²SCAN+rVV10": 14.89, "r²SCAN": 14.29, "PBEsol": 18.17, "LDA": 18.32}], "agreement": {"margin": 0.05, "all methods": {"on_each_member's_sign": {"agree": 3, "disagree": 0}, "on_each_pair's_order": {"agree": 3, "disagree": 0}}, "r²SCAN against r²SCAN+rVV10": {"on_each_member's_sign": {"agree": 3, "disagree": 0}, "on_each_pair's_order": {"agree": 3, "disagree": 0}, "mean_difference": -0.777, "mean_absolute_difference_as_percent_of_the_mean_size": 4.7, "mean_absolute_difference_in_changes_between_members_as_percent_of_their_mean_size": 9.2}, "PBEsol against r²SCAN+rVV10": {"on_each_member's_sign": {"agree": 3, "disagree": 0}, "on_each_pair's_order": {"agree": 3, "disagree": 0}, "mean_difference": 4.41, "mean_absolute_difference_as_percent_of_the_mean_size": 26.6, "mean_absolute_difference_in_changes_between_members_as_percent_of_their_mean_size": 71.2}, "LDA against r²SCAN+rVV10": {"on_each_member's_sign": {"agree": 3, "disagree": 0}, "on_each_pair's_order": {"agree": 3, "disagree": 0}, "mean_difference": 4.83, "mean_absolute_difference_as_percent_of_the_mean_size": 29.1, "mean_absolute_difference_in_changes_between_members_as_percent_of_their_mean_size": 89.6}}}, {"quantity": "the wurtzite phase's thickness coupling kt², in %", "methods_and_checks": ["DFT, for one domain at 0 K, from structures that the learned potential PET-MAD proposed. Each functional has its own relaxations. Against measurements, the coupling of stress-free cells in r²SCAN+rVV10 had errors of −4 to +94% (7 values) in AlN and its alloys."], "members": [{"member": "n = 0 (Al36Sc12N48)", "r²SCAN+rVV10": 31.8, "r²SCAN": 30.1, "PBEsol": 37.9, "LDA": 40.0}, {"member": "n = 4 (Al32Sc12Ga4N48)", "r²SCAN+rVV10": 28.7, "r²SCAN": 27.0, "PBEsol": 33.3, "LDA": 34.9}, {"member": "n = 8 (Al28Sc12Ga8N48)", "r²SCAN+rVV10": 25.7, "r²SCAN": 24.4, "PBEsol": 29.4, "LDA": 30.8}], "agreement": {"margin": 0.15, "all methods": {"on_each_member's_sign": {"agree": 3, "disagree": 0}, "on_each_pair's_order": {"agree": 3, "disagree": 0}}, "r²SCAN against r²SCAN+rVV10": {"on_each_member's_sign": {"agree": 3, "disagree": 0}, "on_each_pair's_order": {"agree": 3, "disagree": 0}, "mean_difference": -1.57, "mean_absolute_difference_as_percent_of_the_mean_size": 5.5, "mean_absolute_difference_in_changes_between_members_as_percent_of_their_mean_size": 6.6}, "PBEsol against r²SCAN+rVV10": {"on_each_member's_sign": {"agree": 3, "disagree": 0}, "on_each_pair's_order": {"agree": 3, "disagree": 0}, "mean_difference": 4.8, "mean_absolute_difference_as_percent_of_the_mean_size": 16.7, "mean_absolute_difference_in_changes_between_members_as_percent_of_their_mean_size": 39.3}, "LDA against r²SCAN+rVV10": {"on_each_member's_sign": {"agree": 3, "disagree": 0}, "on_each_pair's_order": {"agree": 3, "disagree": 0}, "mean_difference": 6.5, "mean_absolute_difference_as_percent_of_the_mean_size": 22.6, "mean_absolute_difference_in_changes_between_members_as_percent_of_their_mean_size": 50.8}}}, {"quantity": "the wurtzite phase's C33, in GPa", "methods_and_checks": ["DFT, for one domain at 0 K, from structures that the learned potential PET-MAD proposed. Each functional has its own relaxations. Against measurements, the stiffness of stress-free cells in r²SCAN+rVV10 had errors of −16 to +14% (19 values) in AlN and its alloys."], "members": [{"member": "n = 0 (Al36Sc12N48)", "r²SCAN+rVV10": 175.0, "r²SCAN": 178.0, "PBEsol": 146.0, "LDA": 148.0}, {"member": "n = 4 (Al32Sc12Ga4N48)", "r²SCAN+rVV10": 185.0, "r²SCAN": 188.0, "PBEsol": 159.0, "LDA": 163.0}, {"member": "n = 8 (Al28Sc12Ga8N48)", "r²SCAN+rVV10": 194.0, "r²SCAN": 196.0, "PBEsol": 170.0, "LDA": 176.0}], "agreement": {"margin": 1.5, "all methods": {"on_each_member's_sign": {"agree": 3, "disagree": 0}, "on_each_pair's_order": {"agree": 3, "disagree": 0}}, "r²SCAN against r²SCAN+rVV10": {"on_each_member's_sign": {"agree": 3, "disagree": 0}, "on_each_pair's_order": {"agree": 3, "disagree": 0}, "mean_difference": 2.67, "mean_absolute_difference_as_percent_of_the_mean_size": 1.4, "mean_absolute_difference_in_changes_between_members_as_percent_of_their_mean_size": 5.3}, "PBEsol against r²SCAN+rVV10": {"on_each_member's_sign": {"agree": 3, "disagree": 0}, "on_each_pair's_order": {"agree": 3, "disagree": 0}, "mean_difference": -26.3, "mean_absolute_difference_as_percent_of_the_mean_size": 14.3, "mean_absolute_difference_in_changes_between_members_as_percent_of_their_mean_size": 26.3}, "LDA against r²SCAN+rVV10": {"on_each_member's_sign": {"agree": 3, "disagree": 0}, "on_each_pair's_order": {"agree": 3, "disagree": 0}, "mean_difference": -22.3, "mean_absolute_difference_as_percent_of_the_mean_size": 12.1, "mean_absolute_difference_in_changes_between_members_as_percent_of_their_mean_size": 47.4}}}]}